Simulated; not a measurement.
{"formula": "Sc5Sb3", "space_group": "Pnma", "property": "surface energy and work function", "of": {"face": "(0 1 1)", "termination": "Sb, with Sc at 0.22 Å beneath it as cut"}, "method": {"name": "r²SCAN on a slab", "program": "dft", "known_error": "In our r²SCAN tests on four faces of Fe and Ni, work functions were 0.25 to 1.0 eV too low, and Fe's mean surface energy matched measurement; other magnets' are untested."}, "notes": ["The slab was started in the crystal's magnetic order, and no other was tried at the face.", "The surface stress is rough: in our test on one face of a metal, it went from 0.8 to 1.9 N/m with the mesh and the thickness.", "The cut breaks 15.4 Sc–Sb (2.93 to 3.13 Å) and 13.9 Sc–Sc (3.10 to 3.54 Å) bonds per nm², for the two new faces together.", "The slab is bare and stoichiometric. A learned potential (PET-OMat) chose its cut and starting positions, from which r²SCAN relaxed it. A reconstruction may have been missed, and no other thickness was tried.", "The values leave out spin–orbit coupling."], "caution": "Some of these results are doubtful; see the notes after them.", "structure": {"cell": {"a": 11.15, "b": 8.739, "c": 7.652}, "sites": [["Sc", "4c", 0.0056, 0.25, 0.026], ["Sc", "4c", 0.2306, 0.25, 0.324], ["Sc", "4c", 0.2874, 0.25, 0.8434], ["Sc", "8d", 0.0667, 0.0598, 0.6951], ["Sb", "4c", 0.477, 0.25, 0.0922], ["Sb", "8d", 0.1744, 0.5102, 0.0645]], "relaxed_in": "r²SCAN", "starting_structure": "a calculated one from the Materials Project", "slab": {"atoms": 64, "thickness_A": 11.5, "surface_cell": {"a": 11.15, "b": 11.62, "gamma": 90.0}}}, "values": {"surface_energy_J_per_m2": 1.03, "work_function_eV": 3.41, "tensile_surface_stress_averaged_over_directions_N_per_m": 0.8, "outer_atoms_move_out_from_slab_middle_A": {"Sb": 0.0}}, "ground_state": {"method": "r²SCAN", "program": "dft", "energy_above_hull_meV_per_atom": 0, "magnetic_order": "antiferromagnetic", "kind_of_order_is_decided_in_this_method": false}, "notes_on_the_results": {"notes": ["Those differ slightly, which adds to the error of any difference between the runs, and can by itself fail a check.", "Another cut of this face, which the learned potential puts about as low or lower, wasn't calculated to the end or failed a check.", "The remaining notes are on the crystal's structure and ground state.", "Learned potentials relaxed some other structures of this formula and put them higher, and DFT didn't calculate them, so one may still be lower.", "The magnetic order is undecided, since the lowest states are too close to rank with confidence. DFT often gives a metal weak moments that the real one lacks, so this one's may not be real."]}, "run_times": {"this_property": ["The learned potential PET-OMat, first guess at the structure, which DFT may not use (64 atoms): 11 s on 4 vCPUs (AMD EPYC).", "The learned potential PET-OMat, screening and relaxations of candidate slabs, 2 runs (at most 96 atoms): 42 s (2 faces) and 48 s (1 face) on 16 vCPUs (Intel Xeon).", "r²SCAN relaxation in a fixed cell, with its SCF unconverged (64 atoms, 16 k-points, spin-polarised, cell with vacuum): 3.2 h on 16 vCPUs (Intel Xeon).", "r²SCAN relaxation in a fixed cell (64 atoms, 16 k-points, spin-polarised, cell with vacuum, 5 steps): 4.5 h on 32 vCPUs (Intel Xeon).", "r²SCAN single point, 5 runs (64 atoms, spin-polarised): from 3.4 min (150 k-points) to 6.9 min (25 k-points, cell with vacuum) on 16 vCPUs, summing to 29 min.", "r²SCAN relaxation in a fixed cell, 2 runs (64 atoms, 16 k-points, spin-polarised, cell with vacuum): 4.2 min (4 steps) and 9.7 min (5 steps) on 16 vCPUs (AMD EPYC).", "Together these used 205 vCPU-hours.", "These runs were for 3 cuts of its faces together."]}}